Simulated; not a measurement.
{"formula": "Rb3UNp3S8", "space_group": "R-3m", "property": "Bader charges", "method": {"name": "r²SCAN+rVV10, with Bader's analysis of the density", "program": "our DFT code", "known_error": "In our tests on over 100 crystals, our DFT code's and VASP's mean charges of an element differed by 0.01 e in the median, and by about 0.3 e at most, in perchlorates, where our DFT code's match a calculation with all the electrons."}, "notes": ["Sites are numbered by element in the order of the structure's list, and are given only where an element's atoms differ by 0.05 e or more.", "A Bader charge is not an oxidation state: in a salt it's usually smaller, and in an alloy it also counts how the atoms share the space.", "Our own script averages the atoms' charges, and gives any maximum of the density on a bond between two like atoms of a non-metal or metalloid to those atoms.", "The values leave out spin–orbit coupling.", "The remaining notes are on the crystal's structure and ground state.", "A partly filled 5f shell has several states in r²SCAN, and a calculation can end in one that is up to 0.1 eV per atom above the lowest, with another gap and another ranking of the magnetic orders.", "The ground state's moments on uranium and neptunium are the spins alone, without the orbital moments that spin–orbit coupling brings. The real moments on uranium and neptunium, and their order, may be quite different, or they may vanish.", "r²SCAN puts the filled 5f levels of uranium and neptunium too high and the empty ones too low, so the real gap may be much wider than r²SCAN's.", "With spin–orbit coupling a gap in r²SCAN+rVV10 is usually too narrow, so it needn't be nearer the real one than the gap without.", "r²SCAN+rVV10 can choose the wrong magnetic order, or give one to a crystal that really has none."], "caution": "The crystal's structure or ground state is in some doubt; see the notes after the results.", "structure": {"cell": {"a": 8.26, "c": 22.983}, "sites": [["Rb", "9d", 0.5, 0, 0.5], ["U", "3a", 0, 0, 0], ["Np", "9e", 0.5, 0, 0], ["S", "6c", 0, 0, 0.2683], ["S", "18h", 0.1629, 0.8371, 0.0631]], "relaxed_in": "r²SCAN+rVV10", "starting_structure": "a calculated one from the Alexandria database"}, "values": {"mean_charges_e": {"Rb": 0.81, "U": 2.08, "Np": 1.9, "S": -1.28}, "charges_of_unlike_sites_e": {"S1": -1.32, "S2": -1.26}, "mean_basin_volumes_Å3": {"Rb": 28.5, "U": 20.0, "Np": 21.3, "S": 33.3}}, "ground_state": {"method": "r²SCAN+rVV10", "program": "our DFT code", "energy_above_hull_meV_per_atom": 14, "magnetic_order": "ferromagnetic", "kind_of_order_is_decided_in_this_method": false}, "notes_on_the_results": {"notes": ["The basins leave out 4% of the cell, where the density is under 0.001 electrons per bohr³.", "The remaining notes are on the crystal's structure and ground state.", "The magnetic order is undecided, since the lowest states are too close to rank with confidence.", "The magnetic order is in doubt, since the runs that ranked the orders may have filled the orbitals differently."]}, "run_times": {"this_property": ["Our DFT code, r²SCAN+rVV10 single point with Bader charges (15 atoms, 108 k-points, spin-polarised): 6.0 min on 16 vCPUs (Intel Xeon)."]}}